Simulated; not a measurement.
{"subject": "2H-MoSe₂ with Nb on 12.5% of the Mo sites (2.0×10²¹ cm⁻³)", "series": ["Dopants on 12.5% of the Mo sites of 2H-MoSe₂ (2.0×10²¹ cm⁻³)", "Nb on Mo in 2H-MoSe₂"], "host": {"name": "2H-MoSe₂", "space_group": "P6_3/mmc", "conventional_vectors_ang": {"a": [3.305, 0.0, 0.0], "b": [-1.653, 2.863, 0.0], "c": [0.0, 0.0, 13.093]}, "about": "Its lattice was relaxed beforehand in our DFT code, with r²SCAN+rVV10. It's the bulk layered crystal, and not a monolayer. Where the cell has several layers, only one holds a dopant.", "conduction_edge_at": "0.54 of the way from Γ to K", "valence_edge_at": "Γ"}, "cell": {"about": "One neutral dopant in a periodic cell with the undoped lattice, so the dopants form an ordered array, all of them substitutional, with no pairs, clusters or compensating defects. It doesn't show whether so much can be dissolved, or how much of it would be active in a real sample. In particular, one neutral dopant can't form a negative DX centre by taking another's electron.", "formula": "Mo7Se16Nb", "nearest_dopants_apart_ang": 6.6, "vectors_ang": [[3.305, -5.725, 0.0], [-6.611, 0.0, 0.0], [0.0, 0.0, -13.093]]}, "structure": {"method": "r²SCAN+rVV10 in VASP 6.6.1 (our patched build), on a k-mesh of 4×4×4, shifted off Γ, with our own optimiser. PBEsol first relaxed 6 starts with no symmetry in a cell of 72 atoms: the dopant on its site, with its neighbours moved out or in, with a bond broken in either of two ways, and shaken. r²SCAN+rVV10 then relaxed the lowest few there, each with the symmetry that it nearly had, and the best once more with no symmetry and a bond stretched. The lowest, and up to three others that might be lower at this concentration, were then relaxed in this cell. A form with less symmetry is taken only if it's lower by about 0.03 eV. In r²SCAN+rVV10, a dopant whose valence differs from the replaced atom's began with a moment, and unless one is given lost it, or was lower without it. A hybrid's own relaxation, which wasn't run, might trap a carrier that this leaves free.", "site": "Mo site, beside 6 Se", "point_group": "-6m2", "keeps_the_site's_symmetry": true, "dopant's_move_ang": 0.0, "bonds_ang": ["Se 2.559", "Se 2.559", "Se 2.559", "Se 2.559", "Se 2.559", "Se 2.559"], "the_replaced_atom's_bonds_ang": ["Se 2.530", "Se 2.530", "Se 2.530", "Se 2.530", "Se 2.530", "Se 2.530"], "atoms_near_the_dopant_ang": ["Nb 0.000 0.000 0.000", "Se 1.673 -0.966 1.678", "Se 1.673 -0.966 -1.678", "Se -1.673 -0.966 1.678", "Se -1.673 -0.966 -1.678", "Se 0.000 1.932 1.678", "Se 0.000 1.932 -1.678", "Mo -3.305 -0.008 0.000", "Mo -1.646 2.867 0.000", "Mo 1.646 2.867 0.000"]}, "lattice_strain": {"method": "r²SCAN+rVV10 in VASP 6.6.1 (our patched build): the doped cell's stress, less the undoped cell's and corrected for the plane waves' cutoff and the forces left on its atoms, over the host's stiffness. This is the strain that would free the cell, to first order, averaged over the dopant's orientations. It includes the free carriers' own effect. The bands below are at the undoped lattice, and the gap's further change is the undoped host's under this strain, in r²SCAN+rVV10.", "known_error": "Against measured lattices, for 17 dopants in Si, Ge, diamond, GaAs, GaSb and two oxides, the median error in the strain over the dopants' density was 0.25 Å³, or 9%, with every sign right, which passed our check. In those oxides, Nb's in SrTiO₃ was 1% too large, and Sn's in In₂O₃ 37% too small. It has no layered host. ", "mean_linear_strain_percent": 0.127, "by_axis_percent": {"across c": 0.736, "along c": -1.09}, "linear_strain_over_the_dopants'_density_ang3": 0.63, "gap's_further_change_eV": -0.067}, "bands": {"method": "Each method is a self-consistent run in VASP 6.6.1 (our patched build) on the structure above, with a Gaussian smearing of 0.08 eV and no spin–orbit coupling. Our own script unfolds its orbitals by projecting them on the host's Bloch states. A doped cell's band edge is where most of the weight of the host's edge state has gone, so the dopant's own states may lie in the gap beyond it. Where the dopant splits degenerate states, an edge or valley is the mean of those that fold onto one k-point of the cell. Changes are from the same cell with no dopant, and an edge's own shift is against the mean potential at the cores of the host's atoms beyond the dopant's neighbours. A share on an atom is that of the weight within all the atoms' spheres. Carriers count as free where over half of their orbital (or 35%, if that gives a whole number of them) lies on the host's few states nearest the edge, or nearly all on its nearest dozen, and the edge itself holds some. Two filled orbitals that share one such state evenly count as one. The plane waves reach 330 eV, with the PAW files Mo_sv, Nb_sv and Se_GW. The undoped host's Fermi surface for that many carriers comes from fine k-meshes of its primitive cell, in the same method, at 0 K, and gives the rigid bands' values. The unfolded band's shift and slope at 4 pairs of k-points then give the values with the dopant, and those with the same carriers in a uniform background in its place. Those points lie away from the array's Bragg planes, on HSE06's surface for the nearest of 0.5, 1, 2 or 3 carriers in the cell. An ordered array also slows an orbital just by mixing in the host's states that it folds nearby, as a random alloy wouldn't. So the slope is divided by that which the same mixture of up to 14 of the nearest would have in the rigid bands. The Fermi level and the edges keep the array's repulsion between those states, except among nearly level ones, whose mean is taken. The optical mass is ne²/ε₀ωp², with ωp unscreened, so a measured plasma edge lies lower by about √ε∞. It has no enhancement by phonons. None of these functionals has the carriers' dynamical screening, which narrows a real doped crystal's gap, and only the hybrid has part of their exchange.", "known_error": "The masses missed our check against measured plasma energies: for 10 pairs of host and dopant, HSE06's median error was 32%, and the meta-GGAs' 19 to 34%. In HSE06, Mo in In₂O₃ got no mass, and counts as a miss. P in Ge was within 1%, Sn in In₂O₃ about 10% too light, C in GaAs 45% too heavy, and Nb in SrTiO₃ 65% too light. Two labs' masses for Al in ZnO themselves differ by a factor of 1.8. The rise of the absorption edge, or of the Fermi level over the valence edge, missed our check: for 10 donors in oxides and GaN, HSE06's was always above the measured one, by a median of 0.24 eV, or 82%, and the meta-GGAs' by 0.23 to 0.29 eV. It had the right order in 39 of the 41 pairs of one lab's samples that differ by over 0.05 eV. The gap's narrowing by carriers missed our check: for Si in β-Ga₂O₃ and Zn in GaAs, HSE06 gave only about 12% of that inferred from measurements, and the meta-GGAs about 5%. In our tests on F in ZnO and Al in Si, a cutoff of 620 eV with finer grids moved the meta-GGAs' change of gap, Fermi level and mass by at most 1%. For Al in 54 atoms of Si, a finer k-mesh moved HSE06's by 3%, 1% and under 1%. The array's shape matters. For 147 dopants in two shapes of cell, scaled to one concentration, r²SCAN's change of gap differed by a median of 0.012 eV (28% of it), and for one in ten by over 0.04 eV, or more than its own size. Between two shapes of cell, for 120 donors and acceptors in r²SCAN, the dopant's effect on the Fermi level differed by a median of 0.006 eV (2% of its depth), and for one in ten by over 0.04 eV (9%). Its effect on the mass differed by under 4% of the mass for nine in ten. ", "HSE06, a screened hybrid": {"k_mesh": "3×3×3, through Γ", "spin": "It was started with a moment, and the array's moments are all parallel. An edge's level is the two spins' mean.", "outcome": "Each dopant gives 1 free hole to the host's valence band, or 2.0×10²¹ cm⁻³.", "moment_bohr_magnetons": {"in_the_dopant's_sphere": 0.06, "in_its_neighbours'": 0.01}, "undoped_gap_eV": 1.388, "gap_change_eV": -0.16, "conduction_edge": {"shift_eV": 0.097, "weight_kept_percent": 95, "on_the_dopant_percent": 2.2, "split_in_the_minority_spin_between": [{"shift_eV": 0.086, "weight_percent": 82}, {"shift_eV": 0.211, "weight_percent": 12}], "minority_spin_over_majority_eV": 0.021}, "valence_edge": {"shift_eV": 0.256, "weight_kept_percent": 90, "on_the_dopant_percent": 9.7, "split_in_the_minority_spin_between": [{"shift_eV": -0.759, "weight_percent": 8}, {"shift_eV": 0.337, "weight_percent": 90}], "minority_spin_over_majority_eV": 0.162}, "next_valleys": [{"band": "conduction", "at": "0.25 of the way from K to H", "from_the_edge_when_undoped_eV": 0.171, "change_eV": 0.034}, {"band": "valence", "at": "K", "from_the_edge_when_undoped_eV": 0.274, "change_eV": 0.081}], "free_holes": {"with_the_dopant": {"optical_mass_in_electron_masses": 0.927, "unscreened_plasma_energy_eV": 1.73}, "undoped_in_a_uniform_background": {"gap_change_eV": -0.051, "fermi_level_below_the_valence_edge_eV": 0.482, "optical_mass_in_electron_masses": 0.935, "unscreened_plasma_energy_eV": 1.72}, "undoped_with_rigid_bands": {"fermi_level_below_the_valence_edge_eV": 0.461, "optical_mass_in_electron_masses": 0.967, "optical_mass_by_axis": {"across c": 0.814, "along c": 1.55}, "unscreened_plasma_energy_eV": 1.7, "states_at_the_fermi_level_per_eV_cm3": 1.3e+22}}, "band_at_the_fermi_surface": {"slope_over_the_undoped_band's": 1.05, "with_only_the_seven_nearest_put_down_to_the_array": 1.05, "with_the_array's_own_slowing": 0.89, "weight_kept_percent": 90, "on_the_dopant_percent": 7.3, "mostly_in_its_shell": "d", "on_the_replaced_atom_when_undoped_percent": 9.2}, "notes": ["It's given no Fermi level with the dopant, since in such layered cells the sampled k-points often disagree with the cell's own k-mesh. Its mass rests on the same points, and so is uncertain."]}, "r²SCAN, a meta-GGA": {"k_mesh": "6×6×6, shifted off Γ", "spin": "It was started with a moment, and lost it.", "outcome": "Each dopant gives 1 free hole to the host's valence band, or 2.0×10²¹ cm⁻³.", "undoped_gap_eV": 0.998, "gap_change_eV": -0.084, "conduction_edge": {"shift_eV": 0.094, "weight_kept_percent": 94, "on_the_dopant_percent": 2.2, "split_between": [{"shift_eV": 0.077, "weight_percent": 81}, {"shift_eV": 0.187, "weight_percent": 12}]}, "valence_edge": {"shift_eV": 0.178, "weight_kept_percent": 93, "on_the_dopant_percent": 9.6}, "next_valleys": [{"band": "conduction", "at": "0.25 of the way from K to H", "from_the_edge_when_undoped_eV": 0.179, "change_eV": 0.032}, {"band": "valence", "at": "K", "from_the_edge_when_undoped_eV": 0.323, "change_eV": 0.047}], "free_holes": {"with_the_dopant": {"optical_mass_in_electron_masses": 0.996, "unscreened_plasma_energy_eV": 1.67}, "undoped_in_a_uniform_background": {"gap_change_eV": 0.016, "fermi_level_below_the_valence_edge_eV": 0.464, "optical_mass_in_electron_masses": 1.07, "unscreened_plasma_energy_eV": 1.61}, "undoped_with_rigid_bands": {"fermi_level_below_the_valence_edge_eV": 0.466, "optical_mass_in_electron_masses": 1.04, "optical_mass_by_axis": {"across c": 0.903, "along c": 1.51}, "unscreened_plasma_energy_eV": 1.63, "states_at_the_fermi_level_per_eV_cm3": 1.3e+22}, "rigid_bands'_change_with_spin_orbit_coupling": {"fermi_level's_depth_eV": -0.015, "optical_mass_percent": 5}}, "band_at_the_fermi_surface": {"slope_over_the_undoped_band's": 1.05, "with_only_the_seven_nearest_put_down_to_the_array": 1.04, "with_the_array's_own_slowing": 0.92, "weight_kept_percent": 90, "on_the_dopant_percent": 7.2, "mostly_in_its_shell": "d", "on_the_replaced_atom_when_undoped_percent": 9.3}, "notes": ["It's given no Fermi level with the dopant, since the sampled k-points put it 0.52 eV into the band, but the cell's own k-mesh 0.41 eV.", "It may also have a state with a moment, as another method does. Their energies weren't compared."]}, "TASK, a meta-GGA made for band gaps": {"k_mesh": "6×6×6, shifted off Γ", "spin": "It was started with a moment, and the array's moments are all parallel. An edge's level is the two spins' mean.", "outcome": "Each dopant gives 1 free hole to the host's valence band, or 2.0×10²¹ cm⁻³.", "moment_bohr_magnetons": {"in_the_dopant's_sphere": 0.05, "in_its_neighbours'": -0.01}, "undoped_gap_eV": 1.223, "gap_change_eV": -0.106, "conduction_edge": {"shift_eV": 0.087, "weight_kept_percent": 92, "on_the_dopant_percent": 1.6, "split_in_the_minority_spin_between": [{"shift_eV": 0.08, "weight_percent": 79}, {"shift_eV": 0.184, "weight_percent": 11}], "minority_spin_over_majority_eV": 0.019}, "valence_edge": {"shift_eV": 0.193, "weight_kept_percent": 91, "on_the_dopant_percent": 10.0, "minority_spin_over_majority_eV": 0.045}, "next_valleys": [{"band": "conduction", "at": "0.25 of the way from K to H", "from_the_edge_when_undoped_eV": 0.032, "change_eV": 0.046}, {"band": "valence", "at": "K", "from_the_edge_when_undoped_eV": 0.33, "change_eV": 0.058}], "free_holes": {"with_the_dopant": {"optical_mass_in_electron_masses": 1.04, "unscreened_plasma_energy_eV": 1.64}, "undoped_in_a_uniform_background": {"gap_change_eV": 0.012, "fermi_level_below_the_valence_edge_eV": 0.479, "optical_mass_in_electron_masses": 1.03, "unscreened_plasma_energy_eV": 1.65}, "undoped_with_rigid_bands": {"fermi_level_below_the_valence_edge_eV": 0.478, "optical_mass_in_electron_masses": 1.01, "optical_mass_by_axis": {"across c": 0.855, "along c": 1.58}, "unscreened_plasma_energy_eV": 1.66, "states_at_the_fermi_level_per_eV_cm3": 1.4e+22}}, "band_at_the_fermi_surface": {"slope_over_the_undoped_band's": 0.97, "with_only_the_seven_nearest_put_down_to_the_array": 0.96, "with_the_array's_own_slowing": 0.82, "weight_kept_percent": 88, "on_the_dopant_percent": 7.2, "mostly_in_its_shell": "d", "on_the_replaced_atom_when_undoped_percent": 9.5}, "notes": ["It's given no Fermi level with the dopant, since the sampled k-points put it 0.54 eV into the band, but the cell's own k-mesh 0.42 eV."]}, "LAK, a meta-GGA made for gaps and bonding": {"k_mesh": "6×6×6, shifted off Γ", "spin": "It was started with a moment, and the array's moments are all parallel. An edge's level is the two spins' mean.", "outcome": "Each dopant gives 1 free hole to the host's valence band, or 2.0×10²¹ cm⁻³.", "moment_bohr_magnetons": {"in_the_dopant's_sphere": 0.04, "in_its_neighbours'": 0.0}, "undoped_gap_eV": 1.062, "gap_change_eV": -0.093, "conduction_edge": {"shift_eV": 0.095, "weight_kept_percent": 93, "on_the_dopant_percent": 2.1, "split_in_the_minority_spin_between": [{"shift_eV": 0.09, "weight_percent": 82}, {"shift_eV": 0.2, "weight_percent": 11}], "minority_spin_over_majority_eV": 0.021}, "valence_edge": {"shift_eV": 0.188, "weight_kept_percent": 92, "on_the_dopant_percent": 9.5, "minority_spin_over_majority_eV": 0.06}, "next_valleys": [{"band": "conduction", "at": "0.25 of the way from K to H", "from_the_edge_when_undoped_eV": 0.172, "change_eV": 0.034}, {"band": "valence", "at": "K", "from_the_edge_when_undoped_eV": 0.315, "change_eV": 0.056}], "free_holes": {"with_the_dopant": {"optical_mass_in_electron_masses": 1.09, "unscreened_plasma_energy_eV": 1.6}, "undoped_in_a_uniform_background": {"gap_change_eV": 0.002, "fermi_level_below_the_valence_edge_eV": 0.471, "optical_mass_in_electron_masses": 1.07, "unscreened_plasma_energy_eV": 1.62}, "undoped_with_rigid_bands": {"fermi_level_below_the_valence_edge_eV": 0.464, "optical_mass_in_electron_masses": 1.05, "optical_mass_by_axis": {"across c": 0.9, "along c": 1.55}, "unscreened_plasma_energy_eV": 1.63, "states_at_the_fermi_level_per_eV_cm3": 1.3e+22}}, "band_at_the_fermi_surface": {"slope_over_the_undoped_band's": 0.96, "with_only_the_seven_nearest_put_down_to_the_array": 0.96, "with_the_array's_own_slowing": 0.82, "weight_kept_percent": 88, "on_the_dopant_percent": 7.4, "mostly_in_its_shell": "d", "on_the_replaced_atom_when_undoped_percent": 9.4}, "notes": ["It's given no Fermi level with the dopant, since the sampled k-points put it 0.52 eV into the band, but the cell's own k-mesh 0.41 eV."]}}, "run_times": ["PBEsol relaxation of a doped cell in VASP, 6 runs (72 atoms): 568 to 1,258 s each on 16 vCPUs (AMD EPYC, Intel Xeon).", "r²SCAN+rVV10 relaxation of a doped cell in VASP, 2 runs (72 atoms): 1,046 to 3,887 s each on 32 vCPUs (AMD EPYC).", "r²SCAN+rVV10 relaxation of a doped cell in VASP (24 atoms): 727 s on 16 vCPUs (AMD EPYC).", "r²SCAN+rVV10 stress of the doped cell in VASP (24 atoms): 1,035 s on 16 vCPUs (AMD EPYC).", "r²SCAN+rVV10 stress of the undoped cell in VASP (24 atoms): 398 s on 16 vCPUs (Intel Xeon).", "r²SCAN bands of the doped cell in VASP (24 atoms): 528 s on 16 vCPUs (AMD EPYC).", "r²SCAN bands of the undoped cell in VASP (24 atoms): 236 s on 16 vCPUs (Intel Xeon).", "r²SCAN bands of the undoped cell with carriers in a uniform background in VASP (24 atoms): 290 s on 16 vCPUs (AMD EPYC).", "TASK bands of the doped cell in VASP (24 atoms): 455 s on 16 vCPUs (AMD EPYC).", "TASK bands of the undoped cell in VASP (24 atoms): 282 s on 16 vCPUs (AMD EPYC).", "TASK bands of the undoped cell with carriers in a uniform background in VASP (24 atoms): 294 s on 16 vCPUs (AMD EPYC).", "LAK bands of the doped cell in VASP (24 atoms): 569 s on 16 vCPUs (AMD EPYC).", "LAK bands of the undoped cell in VASP (24 atoms): 265 s on 16 vCPUs (AMD EPYC).", "LAK bands of the undoped cell with carriers in a uniform background in VASP (24 atoms): 400 s on 16 vCPUs (AMD EPYC).", "HSE06 bands of the doped cell in VASP (24 atoms): 3,904 s on 32 vCPUs (AMD EPYC).", "HSE06 bands of the undoped cell in VASP (24 atoms): 3,048 s on 32 vCPUs (AMD EPYC).", "HSE06 bands of the undoped cell with carriers in a uniform background in VASP (24 atoms): 2,739 s on 32 vCPUs (AMD EPYC)."]}